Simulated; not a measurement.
{"formula": "Sr3Zn2In", "space_group": "Cmmm", "property": "relaxed structure and formation energy", "method": {"name": "r²SCAN", "program": "dft", "known_error": "On alloys and other crystals with few anions or none in our tests, it missed measured formation enthalpies by 0.05 eV per atom and volumes by 1.5% on average. Its competing phases and elements may have used any of our builds. Put on one zero, their energies agreed within 0.13 meV per atom in nine of ten, but about one magnetic run in fifty ended in another state."}, "notes": ["A learned potential took the relaxation's first steps, and DFT finished it. No distortion of lower symmetry was looked for, except any that an order of spins or orbitals brings, so the crystal may be unstable against one.", "The hull is built from a list of measured and predicted phases of these elements, in the same method. Most of those were relaxed by a learned potential and then loosely by DFT, which in a few left the potential's cell as it was.", "The states at the Fermi level are averaged over about 0.1 eV.", "A label such as Sr1 counts that element's sites, in the structure's order.", "The formation energy is relative to fcc Sr (ferromagnetic in r²SCAN, unlike the real metal; the moments lower that metal by about 8 meV per Sr atom), hcp Zn and tetragonal In."], "structure": {"cell": {"a": 5.571, "b": 16.695, "c": 3.979}, "sites": [["Sr", "2a", 0, 0, 0], ["Sr", "4i", 0, 0.329, 0], ["Zn", "4j", 0, 0.1623, 0.5], ["In", "2c", 0.5, 0, 0.5]], "relaxed_in": "r²SCAN", "before_relaxation": {"source": "a guess, made by putting other elements into a known structure and scaling its cell", "space_group": "Cmmm", "cell": {"a": 5.465, "b": 16.341, "c": 4.038}, "sites": [["Sr", "2a", 0, 0, 0], ["Sr", "4i", 0, 0.333, 0], ["Zn", "4j", 0, 0.1648, 0.5], ["In", "2c", 0.5, 0, 0.5]]}}, "values": {"formation_energy_eV_per_atom": -0.289, "energy_above_hull_meV_per_atom": 48, "cohesive_energy_eV_per_atom": 2.08, "band_gap_eV": 0.0, "states_at_fermi_level_per_eV_per_atom": 0.65, "unenhanced_sommerfeld_coefficient_mJ_per_K2_per_mol_of_atoms": 1.52, "density_g_per_cm3": 4.56, "volume_Å3_per_atom": 30.84, "magnetic_order": "none", "dimensions_of_bonding": 3, "is_polar": false, "nearest_neighbours_Å": {"Sr–Zn": 3.36, "Sr–In": 3.42}, "neighbours": {"Sr1": "4 Zn at 3.36 Å, 4 In at 3.42 Å and 6 Sr (2 at 3.98 and 4 at 3.99 Å)", "Sr2": "6 Zn (2 at 3.42 and 4 at 3.43 Å), 2 In at 3.48 Å and 6 Sr (2 at 3.84, 2 at 3.98 and 2 at 3.99 Å)", "Zn": "8 Sr (2 at 3.36, 2 at 3.42 and 4 at 3.43 Å)", "In": "8 Sr (4 at 3.42 and 4 at 3.48 Å)"}, "shortest_distances_of_other_pairs_Å": {"Zn–In": 3.89, "Zn–Zn": 3.98, "In–In": 3.98}, "lowest_mixture_of_other_formulas": [{"formula": "SrZn2", "space_group": "Imma", "share_of_atoms": 0.5, "formation_energy_eV_per_atom": -0.246, "structure_is_from": "the Materials Project"}, {"formula": "Sr28In11", "space_group": "Imm2", "share_of_atoms": 0.283, "formation_energy_eV_per_atom": -0.388, "structure_is_from": "the Materials Project"}, {"formula": "Sr3In2", "space_group": "C2/c", "share_of_atoms": 0.217, "formation_energy_eV_per_atom": -0.484, "structure_is_by_analogy": true}], "energy_above_that_mixture_meV_per_atom": 48}, "notes_on_the_results": {"notes": ["Another structure of this formula, one from Alexandria in space group P4/mmm, is level with the crystal, and has nearly the same volume.", "No lower state came from starting with parallel or opposed spins."]}, "run_times": {"relaxation_and_ground_state": ["The learned potential PET-MAD, first guess at the structure, which DFT may not use (6 atoms): 14 s on 4 vCPUs (AMD EPYC).", "r²SCAN single point, 10 runs: from 8 s (6 atoms, 240 k-points, light settings) to 32 s (6 atoms, 486 k-points) on 4 vCPUs (Intel Xeon), summing to 3.3 min.", "r²SCAN single point, 2 runs (12 atoms, 120 k-points, spin-polarised, light settings): 12 to 13 s each on 16 vCPUs (Intel Xeon).", "r²SCAN relaxation, 2 runs (6 atoms, 4 steps): 7 s (240 k-points) and 7 s (486 k-points) on 16 vCPUs (AMD EPYC).", "r²SCAN single point with band energies (6 atoms, 240 k-points, bands at 214 k-points): 5 s on 16 vCPUs (AMD EPYC).", "Together these used 26 vCPU-minutes."]}}